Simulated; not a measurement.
{"material": "amorphous Ge₂₃Te₄₄Se₃₃", "nominal_atomic_percent": {"Ge": 23.0, "Se": 33.0, "Te": 44.0}, "how_its_cells_were_made": "A learned potential (a NEP) cooled 6 melts of about 100 atoms (starting temperature 1200 K) at 0.7 K/ps, under 0.3 GPa, and another, PET-MAD, annealed them. VASP, in r²SCAN+rVV10 without spin, then relaxed each glass's atoms and volume at 0 K. The melts were cooled under a load, which was chosen to bring six trial glasses near their measured densities. So fast a quench leaves more disorder than a real glass has, and the composition may really crystallise or unmix.", "cell": "Number 3 of 6. One cell's values scatter about the glass's.", "atoms_in_the_cell": {"Ge": 23, "Se": 33, "Te": 44}, "structure": {"method": "A learned potential's quench, last relaxed in r²SCAN+rVV10 by our DFT code.", "cubic_cell_side_angstrom": 14.919, "positions_angstrom": {"Ge": [[0.36, 12.39, 8.97], [10.5, 1.0, 12.58], [0.79, 12.89, 4.53], [12.44, 11.36, 6.75], [5.55, 1.98, 6.27], [12.16, 8.54, 0.65], [5.2, 6.27, 10.72], [4.75, 10.7, 3.89], [3.41, 4.26, 0.85], [10.42, 2.87, 1.0], [4.36, 3.13, 3.61], [7.53, 14.67, 11.02], [4.61, 4.05, 13.59], [13.41, 6.68, 12.0], [4.45, 0.86, 12.16], [2.8, 14.65, 7.14], [8.83, 3.9, 6.24], [7.16, 3.53, 13.45], [12.88, 14.53, 10.45], [12.73, 0.18, 1.83], [12.58, 9.55, 4.11], [13.33, 10.12, 11.04], [1.17, 8.93, 13.15]], "Se": [[10.96, 7.83, 4.46], [12.03, 8.16, 10.75], [12.52, 14.73, 12.88], [10.34, 3.18, 13.56], [3.63, 3.34, 5.86], [0.08, 10.07, 9.34], [5.72, 8.8, 2.64], [6.35, 1.8, 11.05], [2.16, 1.58, 8.56], [14.19, 10.42, 13.26], [7.58, 5.55, 0.26], [10.1, 4.85, 8.08], [9.15, 14.72, 9.27], [2.45, 12.35, 7.84], [2.86, 2.22, 2.02], [6.27, 1.73, 4.03], [4.54, 4.41, 9.36], [13.62, 13.29, 7.47], [13.13, 4.49, 11.39], [7.16, 3.04, 7.7], [2.41, 14.73, 4.81], [2.89, 2.59, 12.54], [13.79, 9.46, 6.16], [3.09, 10.16, 12.38], [12.69, 6.6, 14.3], [3.69, 14.08, 10.64], [13.92, 9.1, 2.2], [5.17, 14.87, 7.43], [4.09, 6.29, 12.8], [0.24, 13.63, 10.94], [8.74, 14.37, 13.04], [4.65, 5.27, 2.65], [0.79, 7.18, 11.64]], "Te": [[8.19, 12.77, 3.65], [14.52, 1.63, 8.85], [6.64, 1.73, 0.61], [8.31, 3.92, 2.14], [1.03, 13.67, 1.85], [7.81, 5.95, 10.91], [13.34, 0.16, 4.42], [5.57, 12.84, 2.57], [8.21, 10.18, 5.37], [10.42, 1.96, 5.31], [2.64, 11.42, 1.21], [12.62, 3.88, 1.96], [8.29, 7.49, 13.16], [11.48, 11.97, 10.73], [2.25, 10.42, 4.29], [6.75, 11.24, 14.27], [4.79, 9.21, 0.28], [3.75, 7.32, 7.14], [14.92, 2.36, 4.83], [13.98, 2.03, 0.49], [10.17, 0.33, 1.42], [1.02, 5.31, 0.54], [7.35, 9.9, 11.91], [12.9, 4.11, 5.53], [7.94, 5.84, 4.72], [10.22, 1.94, 10.15], [8.75, 14.55, 5.76], [10.43, 10.91, 8.39], [13.46, 4.12, 8.41], [13.45, 12.72, 1.07], [2.79, 12.45, 13.5], [4.38, 8.48, 9.53], [1.78, 7.95, 0.65], [10.86, 10.6, 14.58], [10.21, 7.38, 7.87], [1.3, 6.11, 7.63], [2.08, 4.55, 9.86], [5.85, 12.68, 10.64], [7.61, 7.6, 6.97], [5.71, 10.83, 6.27], [11.55, 11.96, 4.36], [10.31, 7.26, 2.05], [8.58, 9.62, 1.02], [5.09, 14.6, 14.35]]}}, "density": {"method": "The volume that VASP's r²SCAN+rVV10 gave after the learned potential's quench.", "known_error": "It was about 4% under the measured density in 32 chalcogenide glasses and films.", "g_per_cm3": 4.95}, "thermal_conductivity": {"method": "Calculated by the harmonic theory of Allen and Feldman, in r²SCAN+rVV10 without spin, by our plane-wave PAW DFT code. That relaxed the cell's atoms again at its volume, to 0.003 eV/Å, and found its force constants by perturbation theory, at 300 eV and Γ. They were interpolated to 4×4×4 wavevectors, with the long-ranged forces of the Born charges. A mode's diffusivity sums its couplings to the others by the heat flux, and we gave that sum's delta function a Gaussian's standard deviation of 0.31 meV, which is four spacings of the lower half of the modes. The modes have Bose–Einstein statistics, and the structure is frozen at every temperature. Anharmonicity, the long free paths of sound waves, any electrons' heat and a film's interfaces are left out.", "known_error": "It usually reads low, and it failed its check on changes. For about 35 chalcogenide glasses and films at room temperature, it gave a median of about 0.75 of the measured value, and 0.6 to 1.15 for eight in ten. Most bulk selenides read about 0.7, as did Ge₂Sb₂Te₅, the best-measured film, while one laboratory's films and two Te-rich glasses mostly read high. It followed the changes among bulk Ge–Ga–Se glasses, but among like tellurides it did worse than assuming none. Other temperatures are unchecked, and many such glasses soften or crystallise below 600 K.", "at_300_k_w_per_m_k": 0.122, "along_x_y_and_z_at_300_k_w_per_m_k": [0.118, 0.119, 0.13], "by_temperature_w_per_m_k": {"100 K": 0.114, "150 K": 0.119, "200 K": 0.121, "250 K": 0.122, "300 K": 0.122, "400 K": 0.123, "500 K": 0.123, "600 K": 0.123}}, "dielectric_response": {"method": "Perturbation theory in r²SCAN+rVV10 by our DFT code, on one shifted k-point, with the ions' part from the harmonic modes at Γ. One soft mode can dominate that part in a cell.", "known_error": "These weren't checked against measurements, and defect levels in a quenched cell's gap can inflate them. In 99 chalcogenide cells the electronic constant was a median 6% above that of a method in VASP, and the static one 9%. In this cell, the program warned that the k-points may be too few for this response.", "electronic_dielectric_constant": 12.1, "static_dielectric_constant": 21.9, "mean_born_charges_e": {"Ge": 2.38, "Se": -1.45, "Te": -0.15}}, "run_times": ["r²SCAN+rVV10 relaxation, perturbation theory with a field and Allen–Feldman sums in our DFT code (100 atoms): 2,992 s on 16 vCPUs (AMD EPYC)."]}